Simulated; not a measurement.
{"formula": "YbPd2Ge2", "space_group": "I4/mmm", "property": "surface energy and work function", "of": {"face": "(1 0 3)", "termination": "Pd, with Ge at 0.30 Å beneath it as cut"}, "method": {"name": "r²SCAN on a slab", "program": "dft", "known_error": "In our r²SCAN tests, work functions were 0.2 eV too low on average and up to 0.7 (37 faces of 16 crystals), and five elements' mean surface energies within 21% of measurement; compounds' are untested."}, "notes": ["The surface stress is rough: in our test on one face of a metal, it went from 0.8 to 1.9 N/m with the mesh and the thickness.", "The slab is bare and stoichiometric. A learned potential (PET-OMat) chose its cut and starting positions, from which r²SCAN relaxed it. A reconstruction may have been missed, and no other thickness was tried.", "The values leave out spin–orbit coupling.", "The remaining notes are on the crystal's structure and ground state.", "r²SCAN binds trivalent Yb too weakly, by about 0.6 eV for each Yb atom beyond its usual error, and divalent YbCl₂ by 0.4, in our tests against measurement. It also puts Yb's filled 4f levels too high, which narrows the gap of a compound of divalent Yb or closes it."], "caution": "The crystal's structure or ground state is in some doubt; see the notes after the results.", "structure": {"cell": {"a": 4.245, "c": 10.173}, "sites": [["Yb", "2a", 0, 0, 0], ["Pd", "4d", 0, 0.5, 0.25], ["Ge", "4e", 0, 0, 0.3796]], "relaxed_in": "r²SCAN", "starting_structure": "a calculated one from the Materials Project", "slab": {"atoms": 30, "thickness_A": 15.9, "surface_cell": {"a": 4.24, "b": 8.42, "gamma": 104.6}}}, "values": {"surface_energy_J_per_m2": 0.96, "work_function_eV": 4.18, "tensile_surface_stress_averaged_over_directions_N_per_m": 1.2, "outer_atoms_move_out_from_slab_middle_A": {"Pd": -0.38}}, "ground_state": {"method": "r²SCAN", "program": "dft", "energy_above_hull_meV_per_atom": 0, "magnetic_order": "none"}, "notes_on_the_results": {"notes": ["The cut breaks 17.3 Yb–Pd (3.31 Å), 11.6 Yb–Ge (3.24 Å), 5.8 Pd–Ge (2.50 Å), 5.8 Pd–Pd (3.00 Å) and 2.9 Ge–Ge (2.45 Å) bonds per nm², for the two new faces together.", "The remaining notes are on the crystal's structure and ground state.", "Spin–orbit coupling takes the ground state's density of states at the Fermi level from 0.83 to 1.36 per eV per atom. So large a change may come from a sharp peak, and is then unreliable."]}, "run_times": {"this_property": ["The learned potential PET-OMat, first guess at the structure, which DFT may not use (5 atoms): 9 s on 4 vCPUs (AMD EPYC).", "The learned potential PET-OMat, screening and relaxations of candidate slabs, 3 runs (at most 112 atoms): from 38 s (1 face) to 3.4 min (13 faces) on 16 vCPUs (AMD EPYC), summing to 4.8 min.", "r²SCAN relaxation in a fixed cell, 5 runs (cell with vacuum, 5 steps): from 20 s (15 atoms, 81 k-points) to 88 s (40 atoms, 36 k-points) on 16 vCPUs (AMD EPYC), summing to 4.8 min.", "r²SCAN single point, 6 runs: from 21 s (10 atoms, 1,053 k-points) to 94 s (30 atoms, 91 k-points, cell with vacuum) on 16 vCPUs (AMD EPYC), summing to 5.2 min.", "r²SCAN single point, 4 runs: from 21 s (5 atoms, 13×13×13 k-mesh) to 84 s (5 atoms, 2,275 k-points) on 4 vCPUs (AMD EPYC), summing to 3.6 min.", "Together these used 4.2 vCPU-hours.", "These runs were for 5 cuts of its faces together."]}}